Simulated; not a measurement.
{"formula": "VCoP", "space_group": "Pnma", "property": "electron–phonon coupling and superconductivity", "method": {"name": "An attempt at harmonic phonons and their coupling to the electrons by linear response in r²SCAN, without spin–orbit coupling, and then at the isotropic Eliashberg equations, with an assumed μ* of 0.13, the conventional value (arXiv:cond-mat/9604124), which we take at the phonons' root mean square energy", "program": "dft", "known_error": "In our tests on 39 superconductors it gave 0.3 to 5.5 times the measured transition temperature, and typically 1.3 times, on 20 its λ was typically 1.5 times the value inferred from experiment, and a few metals that hardly superconduct, or don't, got transitions of up to 12 K."}, "notes": ["Spin fluctuations are left out, and if they are strong here they would lower the transition, or remove it.", "In our test, V and two compounds of Ni got three to five times their measured transitions, and other crystals that are rich in V, Cr or Ni may too.", "The remaining notes are on the crystal's structure and ground state.", "r²SCAN can give a metal moments that are too large, or that the real one lacks, and can choose the wrong order."], "caution": "Some of these results are doubtful; see the notes after them.", "values": {"electron_phonon_coupling_lambda": null, "superconducting_temperature_K": null}, "structure": {"cell": {"a": 5.818, "b": 3.544, "c": 6.622}, "sites": [["V", "4c", 0.0262, 0.25, 0.1728], ["Co", "4c", 0.1405, 0.25, 0.5619], ["P", "4c", 0.2661, 0.25, 0.8759]], "relaxed_in": "r²SCAN", "starting_structure": "a calculated one from the Materials Project"}, "ground_state": {"method": "r²SCAN", "program": "dft", "energy_above_hull_meV_per_atom": 0, "magnetic_order": "antiferromagnetic"}, "notes_on_the_results": {"notes": ["No value is given. The ground state has moments, which a run in PBEsol didn't keep, and this calculation is of the crystal without them.", "The run for the linear response has 14.2 times as many states at the Fermi level as the ground state's, so its coupling could be that of another state. Relaxed again, its volume is 1.7% smaller and its cell's proportions change by 3%. The run's numbers follow all the same. They may be far off.", "The DFT code relaxed the crystal again in r²SCAN, where its volume is 1.7% smaller and its cell's proportions change by 3%. Linear response gave its harmonic phonons and their coupling to the electrons, on a mesh that stands for a supercell 11 Å wide. The electrons' smearing of 0.4 eV, with which the phonons were calculated, can hide a weak charge-density wave. For the sums over the Fermi surface, the phonons and their coupling were interpolated onto a much denser mesh.", "Coupling: λ = 0.69, with 1.06 states per eV per atom at r²SCAN's Fermi level. The density of states is averaged over much less than 0.1 eV, and a mean over that range differs from it. The phonons that couple have a logarithmic mean of 23.7 meV and a root mean square of 27.6 meV, so λ⟨ω²⟩ = 529 meV². That product goes inversely as the mass of the atoms that move, so it weighs light atoms most, and compares the strength of scattering only between crystals of like masses. The highest phonon is 55.9 meV.", "Phonons under 25.1 meV give half of λ. By wavevector, the 36% of the zone that couples most strongly gives half. The three lowest of the 36 branches give 25%. By the atoms that move, V gives 0.32, Co gives 0.26 and P gives 0.12.", "Transition: the isotropic Eliashberg equations give 6.7 K with an assumed repulsion of μ* = 0.13 at the phonons' root mean square energy, 9.0 K with 0.10 and 4.7 K with 0.16. McMillan's formula gives 7.2 K, and Allen and Dynes's 7.4 K.", "The anisotropic equations, which let the gap vary over the Fermi surface as it can in a clean crystal, and follow the density of states away from the Fermi level, give 7.7 K. At a quarter of that temperature, the middle 90% of the states at the Fermi level have gaps of 0.93 to 1.40 meV, a spread of 40% of their mean.", "The coupling makes the electrons 1 + λ = 1.69 times as heavy, and with that their heat capacity over the temperature is γ = 12.68 mJ/(mol K²) per formula unit. The bands alone give a plasma energy of E = 2.2 eV and a Fermi speed of v = 0.14 × 10⁶ m/s, in the mean over directions. Without defects, the London penetration depth is then ħc√(1 + λ)/E = 116 nm. Mitrović's fit gives a superconducting gap of Δ = 1.04 meV for the isotropic transition, and so a coherence length of ħv/(πΔ(1 + λ)) = 16.8 nm.", "With an eighth of the points on the mesh for the Fermi surface, λ comes out within 1%, and the transition within 0.1 K. The density of states on the mesh for the Fermi surface is 6% above the converged one, so λ is probably about as much too high. The figure that is given for the states at the Fermi level is the converged one, and not the mesh's. There were 2 runs, in which the phonons' mesh, the k-points and the Fermi surface's mesh stood for supercells of the following widths. At 11, 34 and 90 Å, the Fermi surface wasn't well resolved, and λ was 0.69. The run at 11, 34 and 135 Å gave this result. The phonons' own mesh wasn't refined. At q = (0, 0, 0.5), q = (0, 0.5, 0.5), q = (0.5, 0, 0) and q = (0.5, 0.5, 0) in the reciprocal axes of the cell that is given, where a distortion would double the primitive cell, the phonons are merely interpolated, so an instability there could be missed.", "The remaining notes are on the crystal's structure and ground state.", "The ground state's bands, in r²SCAN, touch or overlap only slightly, and that functional can close a real gap."]}, "run_times": {"this_property": ["r²SCAN single point, 2 runs (12 atoms): 10 s (72 k-points) and 29 s (660 k-points) on 4 vCPUs (Intel Xeon).", "r²SCAN relaxation (12 atoms, 280 k-points, 8 steps): 9 s on 16 vCPUs (Intel Xeon).", "r²SCAN DFPT electron–phonon coupling with its ground state, Boltzmann resistivity and Eliashberg equations, 2 runs (12 atoms, 216 k-points, 8-point q-mesh): 68 min (4,096-point fine k- and q-mesh) and 85 min (13,824-point fine k- and q-mesh) on 60 vCPUs (Intel Xeon).", "Together these used 153 vCPU-hours."]}}